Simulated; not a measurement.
{"formula": "Ba4InIrO8", "space_group": "Cmmm", "property": "infrared spectrum", "method": {"name": "r²SCAN, from the harmonic vibrations at Γ and the Born charges, with those charges from Berry phases, and with the electronic permittivity in HSE06", "program": "dft", "known_error": "In our tests of r²SCAN on 200 measured infrared and Raman lines of 41 crystals, half of the frequencies were within 1.6% and nine in ten within 7%, soft ones worst, but no intensity was compared with a measurement; none of those tests was on a magnet."}, "notes": ["In our tests HSE06's electronic permittivity was 5% below the measured one in MnO, and 7 to 25% below PBEsol+U's in four oxides.", "By symmetry, the optical modes are 6Ag + 5B1g + 2B2g + 5B3g, seen in Raman spectra alone; 7B1u + 6B2u + 7B3u, seen in infrared spectra alone; and Au, seen in neither.", "Only a few kinds of bond are examined in naming a mode's motion, so it may also stretch others.", "The magnetic order has less symmetry than the atoms, and the modes are averaged over its domains, so any splitting that it causes is left out.", "The lines are at their harmonic, transverse frequencies. Stability away from Γ wasn't calculated. Intensities are areas, averaged over directions and for a mole of the formula as it's written. A relative one has the largest as 100, and is null where symmetry forbids the line. Brackets give the direction of the field that is absorbed. Only the main shares of the kinetic energy are given.", "The values leave out spin–orbit coupling.", "The remaining notes are on the crystal's structure and ground state.", "The magnetic orders were compared without spin–orbit coupling, which is strong on Ir, and can change which is lowest.", "r²SCAN can choose the wrong magnetic order, or give one to a crystal that really has none."], "caution": "Some of these results are doubtful; see the notes after them.", "values": {"infrared_active_lines": 20, "strongest_line_cm-1": 575, "its_intensity_km_per_mol": 1697, "total_intensity_km_per_mol": 11686, "highest_polar_longitudinal_frequency_cm-1": 671, "lines": [{"frequency_cm-1": 71, "symmetry": "B3g", "relative_intensity": null, "raman_active": true, "kinetic_energy": "Ba 69%, O 31%"}, {"frequency_cm-1": 85, "symmetry": "B1g", "relative_intensity": null, "raman_active": true, "kinetic_energy": "Ba 88%"}, {"frequency_cm-1": 88, "symmetry": "B3u (∥ a)", "relative_intensity": 2, "raman_active": false, "kinetic_energy": "Ba 92%"}, {"frequency_cm-1": 90, "symmetry": "B3g", "relative_intensity": null, "raman_active": true, "kinetic_energy": "Ba 97%"}, {"frequency_cm-1": 90, "symmetry": "B1g", "relative_intensity": null, "raman_active": true, "kinetic_energy": "Ba 86%"}, {"frequency_cm-1": 95, "symmetry": "B1u (∥ c)", "relative_intensity": 17, "raman_active": false, "kinetic_energy": "Ba 78%"}, {"frequency_cm-1": 102, "symmetry": "B2u (∥ b)", "relative_intensity": 0, "raman_active": false, "kinetic_energy": "Ba 93%"}, {"frequency_cm-1": 113, "symmetry": "B3u (∥ a)", "relative_intensity": 31, "raman_active": false, "kinetic_energy": "Ba 43%, O 22%, Ir 19%"}, {"frequency_cm-1": 116, "symmetry": "B1u (∥ c)", "relative_intensity": 17, "raman_active": false, "kinetic_energy": "Ba 54%, In 17%, Ir 16%"}, {"frequency_cm-1": 127, "symmetry": "B3g", "relative_intensity": null, "raman_active": true, "kinetic_energy": "O 67%, Ba 33%"}, {"frequency_cm-1": 128, "symmetry": "Ag", "relative_intensity": null, "raman_active": true, "kinetic_energy": "Ba 100%"}, {"frequency_cm-1": 136, "symmetry": "B2u (∥ b)", "relative_intensity": 21, "raman_active": false, "kinetic_energy": "Ir 48%, Ba 39%"}, {"frequency_cm-1": 149, "symmetry": "B2g", "relative_intensity": null, "raman_active": true, "kinetic_energy": "O 100%"}, {"frequency_cm-1": 154, "symmetry": "Ag", "relative_intensity": null, "raman_active": true, "kinetic_energy": "Ba 100%"}, {"frequency_cm-1": 169, "symmetry": "B1g", "relative_intensity": null, "raman_active": true, "kinetic_energy": "O 77%, Ba 23%"}, {"frequency_cm-1": 170, "symmetry": "B3u (∥ a)", "relative_intensity": 11, "raman_active": false, "kinetic_energy": "O 71%, Ir 24%"}, {"frequency_cm-1": 180, "symmetry": "B2u (∥ b)", "relative_intensity": 3, "raman_active": false, "kinetic_energy": "In 71%"}, {"frequency_cm-1": 184, "symmetry": "B1u (∥ c)", "relative_intensity": 10, "raman_active": false, "kinetic_energy": "O 64%, Ir 27%"}, {"frequency_cm-1": 203, "symmetry": "B3u (∥ a)", "relative_intensity": 57, "raman_active": false, "kinetic_energy": "In 61%, O 30%"}, {"frequency_cm-1": 206, "symmetry": "B1u (∥ c)", "relative_intensity": 53, "raman_active": false, "kinetic_energy": "In 59%, O 32%"}, {"frequency_cm-1": 209, "symmetry": "B3g", "relative_intensity": null, "raman_active": true, "kinetic_energy": "O 99%"}, {"frequency_cm-1": 215, "symmetry": "B1g", "relative_intensity": null, "raman_active": true, "kinetic_energy": "O 98%"}, {"frequency_cm-1": 275, "symmetry": "Au", "relative_intensity": null, "raman_active": false, "kinetic_energy": "O 100%"}, {"frequency_cm-1": 281, "symmetry": "B1u (∥ c)", "relative_intensity": 9, "raman_active": false, "kinetic_energy": "O 96%"}, {"frequency_cm-1": 284, "symmetry": "B3u (∥ a)", "relative_intensity": 2, "raman_active": false, "kinetic_energy": "O 95%"}, {"frequency_cm-1": 300, "symmetry": "B3g", "relative_intensity": null, "raman_active": true, "kinetic_energy": "O 100%"}, {"frequency_cm-1": 313, "symmetry": "B1g", "relative_intensity": null, "raman_active": true, "kinetic_energy": "O 100%"}, {"frequency_cm-1": 327, "symmetry": "Ag", "relative_intensity": null, "raman_active": true, "kinetic_energy": "O 100%"}, {"frequency_cm-1": 328, "symmetry": "B1u (∥ c)", "relative_intensity": 21, "raman_active": false, "kinetic_energy": "O 75%, Ir 21%"}, {"frequency_cm-1": 332, "symmetry": "B3u (∥ a)", "relative_intensity": 27, "raman_active": false, "kinetic_energy": "O 74%, Ir 23%"}, {"frequency_cm-1": 350, "symmetry": "B2u (∥ b)", "relative_intensity": 70, "raman_active": false, "kinetic_energy": "O 83%"}, {"frequency_cm-1": 458, "symmetry": "Ag", "relative_intensity": null, "raman_active": true, "kinetic_energy": "O 100%"}, {"frequency_cm-1": 492, "symmetry": "B2u (∥ b)", "relative_intensity": 99, "raman_active": false, "kinetic_energy": "O 92%"}, {"frequency_cm-1": 509, "symmetry": "B2u (∥ b)", "relative_intensity": 40, "raman_active": false, "kinetic_energy": "O 90%", "motion": "stretches Ir–O"}, {"frequency_cm-1": 562, "symmetry": "Ag", "relative_intensity": null, "raman_active": true, "kinetic_energy": "O 100%", "motion": "stretches Ir–O"}, {"frequency_cm-1": 575, "symmetry": "B3u (∥ a)", "relative_intensity": 100, "raman_active": false, "kinetic_energy": "O 93%", "motion": "stretches Ir–O"}, {"frequency_cm-1": 581, "symmetry": "B1u (∥ c)", "relative_intensity": 96, "raman_active": false, "kinetic_energy": "O 93%", "motion": "stretches Ir–O"}, {"frequency_cm-1": 619, "symmetry": "B2g", "relative_intensity": null, "raman_active": true, "kinetic_energy": "O 100%", "motion": "stretches Ir–O"}, {"frequency_cm-1": 715, "symmetry": "Ag", "relative_intensity": null, "raman_active": true, "kinetic_energy": "O 100%", "motion": "stretches Ir–O"}]}, "structure": {"cell": {"a": 5.904, "b": 13.144, "c": 5.906}, "sites": [["Ba", "4i", 0, 0.3572, 0], ["Ba", "4j", 0, 0.1421, 0.5], ["In", "2a", 0, 0, 0], ["Ir", "2c", 0.5, 0, 0.5], ["O", "4i", 0, 0.1606, 0], ["O", "4j", 0, 0.3515, 0.5], ["O", "8o", 0.2582, 0, 0.2645]], "relaxed_in": "r²SCAN", "starting_structure": "a guess, made by putting other elements into another crystal's structure, and relaxing or resizing it with learned potentials"}, "ground_state": {"method": "r²SCAN", "program": "dft", "energy_above_hull_meV_per_atom": 0, "magnetic_order": "antiferromagnetic"}, "notes_on_the_results": {"notes": ["The second strongest line, at 492 cm⁻¹, is 99% as strong as the strongest, so a small error could make them change places.", "The Born charges, as means over directions and each element's atoms, are 2.72 for Ba, 3.97 for In, 4.87 for Ir and −2.47 for O. A line's dipole needn't follow from the mean Born charges, since their principal values run from 2.82 to 4.60 for In and from −4.06 to −1.61 for O.", "The remaining notes are on the crystal's structure and ground state.", "Without a U, the gap in r²SCAN of a compound with moments on an open d shell can be several times too narrow.", "By the formula's charges, its Ir has four 5d electrons, and in an octahedron spin–orbit coupling usually leaves such an ion with no moment (J = 0). So the real crystal may well have no moments on Ir, and no order of them. In our tests K₂OsBr₆ and Ba₂YIrO₆ kept their moments even with the coupling, though both are really non-magnetic (Warzanowski et al., doi:10.1103/PhysRevB.108.125120, 2023; and Hammerath et al., arXiv:1707.06027, 2017)."]}, "run_times": {"this_property": ["r²SCAN finite-difference Γ-point phonons with their ground state (28 atoms, 80 k-points, spin-polarised): 20 min on 16 vCPUs (AMD EPYC).", "r²SCAN single point with Berry-phase polarisation, 27 runs (28 atoms, 5×5×5 k-mesh, spin-polarised): 30 s to 2.3 min each on 16 vCPUs, summing to 42 min.", "HSE06 single point (28 atoms, 18 k-points, spin-polarised): 59 s on 16 vCPUs (AMD EPYC).", "HSE06 DFPT permittivity and Born charges with their ground state (28 atoms, 18 k-points, further k-points of its own for the field's response, spin-polarised): 12 min on 32 vCPUs (AMD EPYC).", "Together these used 23 vCPU-hours."]}}